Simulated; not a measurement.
{"defect": "a vacancy of O", "place": "5.7 Å into the amorphous La₂O₃ from interface 1, amorphous La₂O₃ under amorphous HfO₂", "stack": "amorphous La₂O₃ on amorphous HfO₂", "series": ["the O vacancy in a stack of amorphous La₂O₃ on amorphous HfO₂, by its depth at interface 1, amorphous La₂O₃ under amorphous HfO₂"], "model": "The clean cell has 210 atoms and is 11.0 × 11.0 Å in the plane. It repeats 13 Å of amorphous La₂O₃ and 12 Å of amorphous HfO₂, with no vacuum. The periodic stack has 13 Å of amorphous La₂O₃ and 12 Å of amorphous HfO₂, with two abrupt interfaces and no hydrogen. Both glasses were melted and quenched together, with walls to keep their cations from mixing, on the learned potential NEP89, and then annealed on the learned potential PET-MAD, while a restraint kept the layers from polarising along the normal. This one was chosen from 8 that r²SCAN relaxed, by their energies, gaps, built-in fields and odd coordinations. r²SCAN aged it by keeping whichever of 280 local disturbances lowered it, and relaxed its atoms and its period at a fixed area. It is one model of many possible local structures.", "method": "Plane-wave PAW DFT in our DFT code, with waves that fade out about a cutoff of 510 eV and end at 561, the one k-point (¼, ¼, ¼) and 0.01 eV of Gaussian smearing. The meta-GGA r²SCAN and the screened hybrid HSE06 each relaxed all the atoms, at a fixed lattice. The learned potential PET-MAD, which knows no charge, relaxed 40 starts near this site and proposed 4 forms. Rough neutral single points, and then the relaxed states' orbitals, suggested which charges could be stable with the Fermi level between about -0.2 and 5.0 eV on HSE06's scale below. No charge past ±4 was tried, nor past ±2 in a cell that differs from the clean one only by an O atom or an added H. r²SCAN relaxed the likeliest forms, and some that were built by rule, with the charge +2, +1, 0, −1 or −2. In each charge that it held, it also relaxed any new form among the lowest two that another learned potential found from those forms and 32 or more distortions. That search had two rounds, whose starts and forms are counted together, repeats included. The second had more and other distortions, and handed up to twice as many forms to r²SCAN. At the last, one or more charges were also relaxed from the next charge's atoms. HSE06 relaxed the lowest of them and further starts, with the charge +2, +1, 0, −1 or −2. Each charge's lowest state was then solved again, in every functional, with a free spin and a search for lower electronic states. A charge counts only if it stays at the defect. Its periodic images are removed by this study's own solution of Komsa and Pasquarello's model, with a Gaussian charge and a fitted dipole between layers of calculated permittivity, lined up at the far atoms. As a check, HSE06 relaxed each state again in a cell of twice the area, without that search. A layer's band edges are calculated apart, in the same functional on a k-mesh, and lined up by the potential at its inner atoms. They are the bulk material's, and lack a thin layer's confinement, though a monolayer's are those of the lone sheet. A crystal's have r²SCAN's shift from spin–orbit coupling, which nothing else has, and a glass's lie in the tails of its bands. No energy has vibrations or temperature.", "known_errors": "Against 10 measured levels of dangling bonds at Si and SiC under SiO₂, HSE06 was 0.58 eV off on average (28% of the gap). That failed our check, as it did no better between like cases than predicting no change. On Si its +1/0 levels were on average 0.31 eV too low (28%), and its 0/−1 levels 0.13 eV too high (12%). On SiC those of a C adatom over a second-layer C, which may not be the measured centre, were 2.01 eV too high (62%). Against 46 measured levels of main-group defects in bulk crystals, placed in the middle of such stacks' channels, HSE06 gave a value for 43, and was 0.13 eV off on average (7% of the gap). That missed our marks, but beat predicting no change between like cases. Against 24 measured levels of transition metals placed likewise, HSE06 was 0.18 eV off on average (13% of the gap). That passed our check. Against 9 measured levels in insulators, which are less surely assigned, HSE06 gave a value for 7, and was 0.54 eV off on average (8% of the insulator's calculated gap), mostly too low. That missed our marks, but beat predicting no change between like cases. Against 36 measured valence offsets at insulators, HSE06 was 0.73 eV off on average (36% of their size), mostly too low. That missed our marks, but beat predicting no change between like cases. HSE06's isotropic hyperfine couplings were a median of 22% from 9 measured ones. That missed our marks, but beat predicting no change between like cases. A 4×4 k-mesh moved r²SCAN's formation energies of seven defects by up to 0.03 eV (about 1%) in a stack on Si that is 12 Å wide, and a Si vacancy's by 0.18 eV (about 5%) in one of 11 Å. The search for forms had one round unless the method says two, and it can miss a lower one, above all in a glass. After one round, a harder search put some charge over 0.1 eV lower in r²SCAN in 18 of 70 random defects, by 0.55 eV on average (19% of those formation energies) and up to 1.3. After two, a third round did so in 8 of 50 others, by 0.47 eV on average (23% of those formation energies) and up to 1.0. A state with fewer than two unpaired electrons had our DFT code's light search for lower electronic states, and its standard one lowered none of 180 such states. In 139 defects, VASP's r²SCAN levels on the same structures differed by 0.02 eV on average (0.8% of the first layer's HSE06 gap).", "notes": ["In HSE06 the search found a lower electronic state for charge 0, whose energy is given without a relaxation of its own.", "In r²SCAN the search found a lower electronic state for charge 0 and −2, whose energy is given without a relaxation of its own.", "In HSE06's charge +2 every held start rebonded, so that the defect left the site at which it was made, or spread into the glass. A level to a charge that stayed includes that rearrangement, which needn't be undone when the carrier returns.", "In r²SCAN charge +1 lies 0.38 eV lower, by its relaxation alone, once the defect has moved to a site nearby, which isn't counted here.", "In charge 0 the atoms ended in different forms in HSE06 and r²SCAN, so part of their difference is one of structure.", "In HSE06's charge −1 and −2 the stack has rebonded well beyond the defect, and an atom over 5 Å away has moved by over 1 Å. Its energy and levels include that rearrangement.", "In a cell of twice the area, charge +2 and +1 relaxed to other bonds, which is part of its change there.", "In HSE06's charge 0, −1 and −2 the atoms that have moved or rebonded reach nearly or right across the cell, so that form may need its own periodic images. ", "No vacancy was annealed. An ionic glass can close up around an ionised one, so charge +2 may reach lower forms, which would raise its levels. In two bulk cells of amorphous IGZO, anneals gained 0.5 to 0.9 eV, though much of that may have been the glass's own ageing.", "A level within about 1 eV of an edge of amorphous La₂O₃ may be that of a carrier which the glass traps by itself, beside the defect."], "conventions": "Edges, levels and orbitals count from each functional's own valence edge of amorphous La₂O₃, where that layer comes nearest to the defect. A formation energy has the Fermi level there, and exchanges atoms with O₂ molecules. Atoms keep their numbers in the clean stack. The near atoms' places count from the defect's centre, with z across the layers. Each is at its periodic image nearest that, so a bond may cross the cell's edge. An IAO charge is an atom's charge in our DFT code's intrinsic atomic orbitals. A distortion includes any shift of whole layers against each other, which so small a cell can exaggerate.", "the_site_in_the_clean_stack_in_HSE06": {"atoms": [{"atom": "O51", "bonds_angstrom": ["La 2.332", "La 2.375", "La 2.405", "La 2.574"], "bond_angles_degrees": [92.3, 97.0, 98.4, 103.6, 125.0, 130.4], "iao_charge": -0.7}], "distances_between_its_neighbours_angstrom": [3.58, 3.59, 3.72, 3.75, 4.18, 4.45]}, "band_edges_eV": {"HSE06": {"amorphous La₂O₃": {"valence": 0.0, "conduction": 4.72}, "amorphous HfO₂": {"valence": -0.71, "conduction": 4.84}}, "HISS": {"amorphous La₂O₃": {"valence": 0.0, "conduction": 5.35}, "amorphous HfO₂": {"valence": -0.87, "conduction": 5.48}}, "TASK": {"amorphous La₂O₃": {"valence": 0.0, "conduction": 4.85}, "amorphous HfO₂": {"valence": -0.7, "conduction": 4.62}}, "r²SCAN": {"amorphous La₂O₃": {"valence": 0.0, "conduction": 3.73}, "amorphous HfO₂": {"valence": -0.61, "conduction": 3.83}}}, "lowest held charges as the Fermi level rises through the gap of amorphous La₂O₃": {"HSE06": ["+2", "−1", "−2"], "HISS": ["+2", "−1", "−2"], "TASK": ["+2", "+1", "−1", "−2"], "r²SCAN": ["+2", "−1"]}, "charge_transition_levels": [{"charges": "+2/+1", "eV": {"HSE06": 4.22, "HISS": 4.74, "TASK": 3.74, "r²SCAN": 3.49}, "against amorphous La₂O₃": {"in the gap": ["HSE06", "HISS", "TASK", "r²SCAN"]}, "in_HSE06": {"both_charges_can_be_the_lowest": false, "mass_weighted_distortion_angstrom_root_u": 11.4, "note": "The two charges differ in their bonds, so the distortion and any relaxation energy include that rebonding, which may have a barrier.", "from the edges of amorphous La₂O₃, eV": {"over_valence": 4.22, "under_conduction": 0.51}, "from the edges of amorphous HfO₂, eV": {"over_valence": 4.93, "under_conduction": 0.62}, "at the fixed atoms of charge +2": {"vertical_level_eV": 4.68}, "at the fixed atoms of charge +1": {"vertical_level_eV": 2.46}, "eV in a cell of twice the area": 4.27}}, {"charges": "+2/−1", "eV": {"HSE06": 4.09, "HISS": 4.6, "TASK": 3.89, "r²SCAN": 3.39}, "against amorphous La₂O₃": {"in the gap": ["HSE06", "HISS", "TASK", "r²SCAN"]}, "in_HSE06": {"both_charges_can_be_the_lowest": true, "mass_weighted_distortion_angstrom_root_u": 25.9, "note": "The two charges differ in their bonds, so the distortion and any relaxation energy include that rebonding, which may have a barrier.", "from the edges of amorphous La₂O₃, eV": {"over_valence": 4.09, "under_conduction": 0.64}, "from the edges of amorphous HfO₂, eV": {"over_valence": 4.8, "under_conduction": 0.75}}}, {"charges": "+1/0", "eV": {"HSE06": 4.02, "HISS": 4.51, "TASK": 4.23, "r²SCAN": 3.39}, "against amorphous La₂O₃": {"in the gap": ["HSE06", "HISS", "TASK", "r²SCAN"]}, "in_HSE06": {"both_charges_can_be_the_lowest": false, "mass_weighted_distortion_angstrom_root_u": 18.3, "note": "The two charges differ in their bonds, so the distortion and any relaxation energy include that rebonding, which may have a barrier.", "from the edges of amorphous La₂O₃, eV": {"over_valence": 4.02, "under_conduction": 0.7}, "from the edges of amorphous HfO₂, eV": {"over_valence": 4.74, "under_conduction": 0.82}, "at the fixed atoms of charge +1": {"vertical_level_eV": 4.81, "relaxation_energy_eV": 0.79}, "at the fixed atoms of charge 0": {"vertical_level_eV": 3.21, "relaxation_energy_eV": 0.82}}}, {"charges": "0/−1", "eV": {"HSE06": 4.02, "HISS": 4.57, "TASK": 3.69, "r²SCAN": 3.28}, "against amorphous La₂O₃": {"in the gap": ["HSE06", "HISS", "TASK", "r²SCAN"]}, "in_HSE06": {"both_charges_can_be_the_lowest": false, "mass_weighted_distortion_angstrom_root_u": 13.0, "note": "The two charges differ in their bonds, so the distortion and any relaxation energy include that rebonding, which may have a barrier.", "from the edges of amorphous La₂O₃, eV": {"over_valence": 4.02, "under_conduction": 0.71}, "from the edges of amorphous HfO₂, eV": {"over_valence": 4.73, "under_conduction": 0.82}, "at the fixed atoms of charge 0": {"vertical_level_eV": 4.87, "relaxation_energy_eV": 0.85}, "at the fixed atoms of charge −1": {"vertical_level_eV": 3.46, "relaxation_energy_eV": 0.55}}}, {"charges": "−1/−2", "eV": {"HSE06": 4.52, "HISS": 5.12, "TASK": 4.28, "r²SCAN": 3.78}, "against amorphous La₂O₃": {"in the gap": ["HSE06", "HISS", "TASK"], "over the conduction edge": ["r²SCAN"]}, "in_HSE06": {"both_charges_can_be_the_lowest": true, "mass_weighted_distortion_angstrom_root_u": 3.5, "from the edges of amorphous La₂O₃, eV": {"over_valence": 4.52, "under_conduction": 0.2}, "from the edges of amorphous HfO₂, eV": {"over_valence": 5.24}, "at the fixed atoms of charge −1": {"vertical_level_eV": 4.84}, "at the fixed atoms of charge −2": {"vertical_level_eV": 3.95, "relaxation_energy_eV": 0.57}}}], "U = E(q+1) + E(q−1) − 2E(q), in eV, by q": {"0": {"HSE06": -0.01, "HISS": 0.06, "TASK": -0.54, "r²SCAN": -0.12}, "−1": {"HSE06": 0.51, "HISS": 0.55, "TASK": 0.59, "r²SCAN": 0.51}}, "charge_states": [{"charge": "+2", "formation_energy_eV": {"HSE06": -2.07, "HISS": -2.82, "r²SCAN": -0.43}, "in_HSE06": {"net_spin_moment_mu_B": 0, "atoms": [{"atom": "La2", "bonds_angstrom": {"O68": 2.253, "O79": 2.408, "O47": 2.415, "O38": 2.52, "O75": 2.581, "O40": 2.782}, "iao_charge": 1.13, "iao_charge_in_the_clean_stack": 1.05}, {"atom": "La18", "bonds_angstrom": {"O44": 2.36, "O181": 2.403, "O38": 2.447, "O66": 2.5, "O56": 2.559, "O37": 2.624}, "iao_charge": 1.15, "iao_charge_in_the_clean_stack": 1.14}, {"atom": "La29", "bonds_angstrom": {"O38": 2.295, "O39": 2.362, "O40": 2.376, "O56": 2.445, "O67": 2.544, "O75": 2.756}, "iao_charge": 1.07, "iao_charge_in_the_clean_stack": 1.03}, {"atom": "La23", "bonds_angstrom": {"O52": 2.375, "O86": 2.395, "O138": 2.433, "O38": 2.554, "O44": 2.556, "O74": 2.616}, "iao_charge": 1.16, "iao_charge_in_the_clean_stack": 1.11}, {"atom": "La3", "bonds_angstrom": {"O37": 2.312, "O49": 2.328, "O156": 2.463, "O56": 2.472, "O67": 2.479, "O166": 2.932, "O81": 3.082}, "iao_charge": 1.09, "iao_charge_in_the_clean_stack": 1.1}, {"atom": "O38", "bonds_angstrom": {"La29": 2.295, "La18": 2.447, "La2": 2.52, "La23": 2.554}, "bond_angles_degrees": [94.1, 104.3, 106.7, 116.7, 117.4, 117.6], "iao_charge": -0.72, "iao_charge_in_the_clean_stack": -0.69}, {"atom": "La6", "bonds_angstrom": {"O207": 2.249, "O57": 2.338, "O76": 2.441, "O83": 2.516, "O41": 2.661, "O46": 3.03}, "iao_charge": 1.14, "iao_charge_in_the_clean_stack": 1.12}, {"atom": "O44", "bonds_angstrom": {"La18": 2.36, "La13": 2.528, "La23": 2.556, "La36": 2.603}, "bond_angles_degrees": [87.1, 96.6, 101.6, 106.8, 113.4, 147.3], "iao_charge": -0.75, "iao_charge_in_the_clean_stack": -0.76}], "distances_across_the_defect_angstrom": {"La2–La29": 3.53, "La18–La29": 3.81, "La18–La23": 3.95, "La29–La23": 4.13, "La2–La18": 4.24, "La2–La23": 4.34}, "new_bonds_angstrom": {"La2–O38": 2.52, "La3–O81": 3.08, "La23–O52": 2.38, "La26–O64": 2.57, "La29–O75": 2.76, "La35–O80": 3.03}, "broken_bonds_angstrom": {"La3–O38": 4.54, "La6–O44": 3.63, "La9–O52": 3.69, "La10–O38": 4.57, "La13–O38": 4.74, "La28–O64": 3.93, "Hf92–O194": 3.05}, "largest_move_of_a_host_atom_angstrom": {"within 5 Å": 2.32, "beyond": 0.8}, "localised_orbitals": [{"eV": 4.53, "spin": "both", "filling": 0.0, "share_on_the_near_atoms": 0.46, "largest_shares": {"La29": 0.14, "La10": 0.07, "La23": 0.06, "La3": 0.06}}], "included_correction_for_periodic_images_eV": 0.16, "near_atoms_angstrom": {"O38": [-0.32, -0.22, 0.27], "La2": [1.26, 1.74, 0.27], "La18": [0.55, -2.38, -0.47], "La29": [-0.47, -0.31, 2.56], "La23": [-2.52, 0.04, -1.01], "O44": [-1.4, -2.13, -1.77], "O40": [-0.52, 2.05, 2.38], "O66": [1.43, -1.29, -2.55], "O56": [0.8, -2.35, 2.08], "O75": [2.11, 0.64, 2.45], "O79": [0.65, 2.74, -1.83], "O74": [-2.23, 2.54, -0.3], "O68": [3.1, 1.29, -0.95], "O52": [-1.95, 0.97, -3.12], "O39": [-2.82, -0.14, 2.68], "La36": [-0.5, -0.8, -3.82], "La15": [2.95, -1.53, 2.63], "O47": [1.31, 4.11, 0.71], "La4": [-1.16, 4.12, 1.15], "O37": [-0.82, -4.3, 0.67], "O86": [-4.63, 0.49, 0.02], "O181": [2.27, -3.91, -1.17], "La3": [-0.98, -3.84, 2.93], "O67": [-1.12, -1.89, 4.45], "O138": [-4.24, -0.56, -2.62], "La13": [-2.57, -4.21, -0.94], "O49": [-3.22, -3.26, 2.77], "O46": [-2.21, -1.92, -5.0], "O76": [-0.8, 5.45, -2.11], "O166": [-2.23, 4.52, 3.22], "O81": [0.72, 4.79, 3.94], "O57": [1.28, -4.8, -4.08], "O207": [-1.35, 4.16, -4.72], "La6": [-1.03, -4.64, -4.36], "O41": [-3.5, -4.61, -3.35], "O156": [-0.71, -4.56, 5.27], "O83": [-0.64, -4.33, -6.82]}}, "change of HSE06's formation energy in a cell of twice the area, eV": -0.07}, {"charge": "+1", "formation_energy_eV": {"HSE06": 2.15, "HISS": 1.92, "r²SCAN": 3.06}, "in_HSE06": {"net_spin_moment_mu_B": 1, "atoms": [{"atom": "La2", "bonds_angstrom": {"O68": 2.234, "O47": 2.318, "O79": 2.46, "O75": 2.464, "O40": 2.781}, "iao_charge": 0.95, "iao_charge_in_the_clean_stack": 1.05}, {"atom": "La18", "bonds_angstrom": {"O181": 2.341, "O44": 2.345, "O66": 2.542, "O56": 2.551, "O37": 2.78, "O38": 2.796}, "iao_charge": 1.04, "iao_charge_in_the_clean_stack": 1.14}, {"atom": "La29", "bonds_angstrom": {"O38": 2.264, "O39": 2.355, "O40": 2.373, "O56": 2.486, "O67": 2.556}, "iao_charge": 0.96, "iao_charge_in_the_clean_stack": 1.03}, {"atom": "La23", "bonds_angstrom": {"O86": 2.312, "O38": 2.342, "O138": 2.367, "O74": 2.492, "O52": 2.58, "O44": 3.087}, "iao_charge": 1.05, "iao_charge_in_the_clean_stack": 1.11}, {"atom": "La3", "bonds_angstrom": {"O37": 2.272, "O49": 2.324, "O56": 2.481, "O156": 2.492, "O67": 2.513, "O166": 2.937}, "iao_charge": 1.09, "iao_charge_in_the_clean_stack": 1.1}, {"atom": "O38", "bonds_angstrom": {"La29": 2.264, "La23": 2.342, "La10": 2.71, "La18": 2.796}, "bond_angles_degrees": [85.3, 94.0, 102.5, 104.9, 116.7, 153.7], "iao_charge": -0.7, "iao_charge_in_the_clean_stack": -0.69}, {"atom": "La9", "bonds_angstrom": {"O207": 2.313, "O168": 2.396, "O53": 2.41, "O48": 2.447, "O188": 2.483, "O209": 2.53}, "iao_charge": 1.11, "iao_charge_in_the_clean_stack": 1.11}, {"atom": "O52", "bonds_angstrom": {"La34": 2.351, "La36": 2.383, "La33": 2.546, "La23": 2.58}, "bond_angles_degrees": [92.7, 92.8, 93.5, 99.2, 125.9, 134.0], "iao_charge": -0.73, "iao_charge_in_the_clean_stack": -0.74}], "distances_across_the_defect_angstrom": {"La18–La29": 3.72, "La2–La29": 3.78, "La29–La23": 3.92, "La18–La23": 4.02, "La2–La18": 4.47, "La2–La23": 4.74}, "new_bonds_angstrom": {"La23–O52": 2.58, "La26–O64": 2.62, "La35–O80": 2.97}, "broken_bonds_angstrom": {"La3–O38": 3.43, "La9–O52": 3.4, "La13–O38": 3.27, "La28–O64": 3.89, "Hf92–O194": 3.07}, "largest_move_of_a_host_atom_angstrom": {"within 5 Å": 0.71, "beyond": 0.77}, "hirshfeld_spins": {"La2": 0.26, "La18": 0.22, "La29": 0.17, "La23": 0.09}, "hyperfine_couplings_MHz": [{"atom": "La2", "isotope": "La-139", "isotropic": 469.8, "principal_values": [441.5, 442.0, 525.9]}, {"atom": "La18", "isotope": "La-139", "isotropic": 282.4, "principal_values": [262.4, 266.3, 318.3]}, {"atom": "La29", "isotope": "La-139", "isotropic": 191.9, "principal_values": [175.4, 176.1, 224.3]}, {"atom": "La23", "isotope": "La-139", "isotropic": 71.7, "principal_values": [61.7, 63.1, 90.4]}], "localised_orbitals": [{"eV": 2.9, "spin": "up", "filling": 1.0, "share_on_the_near_atoms": 0.91, "largest_shares": {"La2": 0.25, "La18": 0.18, "La29": 0.13, "O38": 0.07}}, {"eV": 4.56, "spin": "down", "filling": 0.0, "share_on_the_near_atoms": 0.76, "largest_shares": {"La2": 0.18, "La18": 0.13, "La29": 0.08, "La23": 0.07}}, {"eV": 4.83, "spin": "up", "filling": 0.0, "share_on_the_near_atoms": 0.59, "largest_shares": {"La15": 0.09, "La2": 0.08, "La18": 0.08, "La23": 0.05}}], "included_correction_for_periodic_images_eV": 0.05, "near_atoms_angstrom": {"O38": [-1.81, -1.34, 0.6], "La2": [1.55, 1.88, 0.38], "La18": [0.53, -2.37, -0.54], "La29": [-0.73, -0.39, 2.35], "La23": [-2.59, 0.11, -1.06], "O40": [-0.45, 1.96, 2.3], "O66": [1.49, -1.14, -2.54], "O56": [0.8, -2.32, 2.0], "O79": [0.68, 2.76, -1.75], "O74": [-2.29, 2.47, -0.34], "O44": [-1.18, -2.42, -2.15], "O75": [2.34, 0.75, 2.42], "O68": [3.31, 1.43, -0.92], "La36": [-0.52, -0.78, -3.86], "O52": [-1.96, 1.05, -3.38], "La15": [2.96, -1.49, 2.53], "O39": [-2.99, -0.03, 2.91], "La4": [-1.17, 4.06, 1.11], "La34": [-1.62, 3.23, -2.55], "O47": [1.39, 4.17, 0.74], "O181": [2.21, -3.85, -1.21], "O37": [-0.78, -4.49, 0.7], "O86": [-4.62, 0.49, -0.01], "La10": [-4.4, -1.49, 1.38], "La3": [-1.0, -3.79, 2.85], "O67": [-1.13, -1.84, 4.42], "O138": [-4.23, -0.56, -2.64], "O168": [0.84, 1.12, -4.85], "O49": [-3.26, -3.27, 2.79], "O166": [-2.19, 4.54, 3.19], "La33": [-4.39, 1.27, -4.1], "O207": [-1.31, 4.21, -4.71], "La9": [-0.61, 2.52, -6.14], "O156": [-0.66, -4.52, 5.21], "O209": [1.01, 1.52, -7.8], "O48": [-1.67, 1.15, -7.86], "O53": [0.79, 4.16, -7.21], "O188": [-1.99, 3.95, -7.62]}}, "change of HSE06's formation energy in a cell of twice the area, eV": -0.02, "higher_forms_without_the_electronic_search": {"HSE06": [{"eV_higher": 0.07, "net_spin_moment_mu_B": 1, "new_bonds_angstrom": {"La23–O52": 2.55, "La26–O47": 2.83, "La27–O41": 2.68}, "broken_bonds_angstrom": {"La3–O38": 3.49, "La9–O52": 3.46, "La13–O41": 3.89, "La14–O47": 3.92}}], "r²SCAN": [{"eV_higher": 0.12, "net_spin_moment_mu_B": 1, "new_bonds_angstrom": {"La3–O81": 2.98, "La26–O47": 2.68, "La27–O41": 2.69}, "broken_bonds_angstrom": {"La3–O38": 3.49, "La13–O41": 3.9, "La14–O47": 4.04}}]}}, {"charge": "0", "formation_energy_eV": {"HSE06": 6.17, "HISS": 6.43, "r²SCAN": 6.45}, "in_HSE06": {"net_spin_moment_mu_B": 0, "atoms": [{"atom": "La2", "bonds_angstrom": {"O68": 2.258, "O47": 2.299, "O75": 2.376, "O79": 2.463, "La18": 4.24}, "iao_charge": 0.81, "iao_charge_in_the_clean_stack": 1.05}, {"atom": "La18", "bonds_angstrom": {"O44": 2.348, "O181": 2.373, "O66": 2.377, "O38": 2.794, "O56": 2.822, "La2": 4.24}, "iao_charge": 0.9, "iao_charge_in_the_clean_stack": 1.14}, {"atom": "La29", "bonds_angstrom": {"O38": 2.323, "O39": 2.349, "O40": 2.361, "O56": 2.442, "O67": 2.534}, "iao_charge": 0.93, "iao_charge_in_the_clean_stack": 1.03}, {"atom": "La23", "bonds_angstrom": {"O86": 2.259, "O138": 2.349, "O38": 2.373, "O74": 2.502, "O44": 2.844}, "iao_charge": 0.98, "iao_charge_in_the_clean_stack": 1.11}, {"atom": "La3", "bonds_angstrom": {"O37": 2.277, "O49": 2.364, "O156": 2.444, "O67": 2.551, "O56": 2.551, "O166": 2.829, "O81": 3.035}, "iao_charge": 1.09, "iao_charge_in_the_clean_stack": 1.1}, {"atom": "O38", "bonds_angstrom": {"La29": 2.323, "La23": 2.373, "La13": 2.655, "La18": 2.794, "La10": 2.797}, "iao_charge": -0.7, "iao_charge_in_the_clean_stack": -0.69}, {"atom": "La13", "bonds_angstrom": {"O204": 2.288, "O37": 2.349, "O69": 2.417, "O76": 2.456, "O38": 2.655, "O44": 2.732}, "iao_charge": 1.08, "iao_charge_in_the_clean_stack": 1.11}, {"atom": "O41", "bonds_angstrom": {"La25": 2.379, "La6": 2.501, "La31": 2.515, "La27": 2.629}, "bond_angles_degrees": [87.8, 99.4, 99.8, 105.8, 112.5, 148.3], "iao_charge": -0.77, "iao_charge_in_the_clean_stack": -0.76}], "distances_across_the_defect_angstrom": {"La18–La29": 3.67, "La29–La23": 3.79, "La18–La23": 3.83, "La2–La29": 3.92, "La2–La18": 4.24, "La2–La23": 4.75}, "new_bonds_angstrom": {"La3–O81": 3.04, "La26–O47": 2.63, "La27–O41": 2.63}, "broken_bonds_angstrom": {"La3–O38": 3.43, "La13–O41": 3.98, "La14–O47": 4.09}, "largest_move_of_a_host_atom_angstrom": {"within 5 Å": 0.94, "beyond": 0.88}, "hirshfeld_spins": {"La23": -0.14, "La15": 0.08, "La18": 0.07, "La36": -0.07}, "localised_orbitals": [{"eV": 3.31, "spin": "up", "filling": 1.0, "share_on_the_near_atoms": 0.88, "largest_shares": {"La18": 0.24, "La2": 0.22, "La29": 0.13, "La15": 0.05}}, {"eV": 3.37, "spin": "down", "filling": 1.0, "share_on_the_near_atoms": 0.88, "largest_shares": {"La2": 0.19, "La23": 0.16, "La18": 0.16, "La29": 0.08}}, {"eV": 4.78, "spin": "down", "filling": 0.0, "share_on_the_near_atoms": 0.61, "largest_shares": {"La18": 0.09, "La2": 0.08, "La23": 0.08, "La36": 0.07}}, {"eV": 4.84, "spin": "up", "filling": 0.0, "share_on_the_near_atoms": 0.57, "largest_shares": {"La23": 0.08, "La18": 0.08, "La2": 0.08, "La15": 0.06}}], "included_correction_for_periodic_images_eV": 0.0, "near_atoms_angstrom": {"La2": [1.67, 1.74, 0.36], "La18": [0.66, -2.24, -0.7], "La29": [-0.71, -0.67, 2.32], "O38": [-1.78, -1.76, 0.56], "La23": [-2.5, -0.1, -0.98], "O40": [-0.71, 1.68, 2.49], "O66": [1.57, -1.14, -2.6], "O74": [-2.25, 2.33, -0.43], "O44": [-1.14, -2.28, -2.2], "O56": [0.87, -2.52, 2.1], "O79": [0.8, 2.96, -1.59], "O75": [2.45, 0.77, 2.38], "O68": [3.5, 1.43, -0.93], "La36": [-0.5, -0.69, -3.92], "O39": [-2.97, -0.28, 2.84], "La15": [2.97, -1.49, 2.44], "La4": [-1.18, 3.81, 1.22], "O47": [1.39, 3.59, 1.69], "O86": [-4.51, 0.27, -0.01], "O181": [2.3, -3.86, -1.3], "La13": [-2.29, -4.12, -0.54], "O138": [-4.02, -0.53, -2.72], "La10": [-4.45, -1.69, 1.4], "O67": [-1.15, -1.96, 4.45], "O37": [-0.63, -4.92, 0.91], "La3": [-0.97, -4.04, 2.98], "O204": [-4.27, -2.96, -0.6], "O49": [-3.26, -3.47, 2.79], "O76": [-0.95, -5.43, -2.12], "O166": [-2.18, 4.42, 3.29], "O69": [-3.31, 4.97, 0.52], "La25": [-4.24, -2.59, -3.92], "O81": [0.77, 4.75, 4.12], "La6": [-1.06, -4.51, -4.35], "O156": [-0.71, -4.59, 5.35], "O41": [-3.54, -4.84, -4.26], "La31": [-5.48, 4.72, -3.55], "La27": [-3.95, 5.33, -6.72]}}, "higher_forms_without_the_electronic_search": {"HSE06": [{"eV_higher": 0.08, "net_spin_moment_mu_B": 0, "new_bonds_angstrom": {"La3–O81": 2.93, "La25–O44": 2.42, "La26–O47": 2.64, "La27–O41": 2.46, "La33–O46": 3.14}, "broken_bonds_angstrom": {"La3–O38": 3.54, "La6–O46": 3.74, "La7–O66": 3.6, "La10–O38": 3.29, "La13–O41": 4.06, "La14–O47": 4.0, "La18–O44": 3.62, "La23–O44": 3.49}}], "r²SCAN": [{"eV_higher": 0.04, "net_spin_moment_mu_B": 0, "new_bonds_angstrom": {"La1–O70": 2.83, "La3–O81": 2.85, "La5–O207": 2.96, "La6–O184": 2.68, "La12–O145": 3.15, "La12–O180": 3.0, "La14–O207": 3.1, "La24–O70": 2.64, "La25–O44": 2.39, "La26–O47": 2.67, "La27–O41": 2.43, "La27–O50": 2.83, "La33–O46": 2.64, "La35–O80": 2.95}, "broken_bonds_angstrom": {"La3–O38": 3.62, "La6–O46": 4.04, "La7–O66": 3.37, "La10–O38": 3.28, "La13–O41": 4.04, "La14–O47": 3.94, "La18–O44": 3.75, "La23–O44": 3.48, "La24–O184": 3.51, "La33–O70": 3.51, "Hf125–O164": 3.05}}]}}, {"charge": "−1", "formation_energy_eV": {"HSE06": 10.19, "HISS": 10.99, "r²SCAN": 9.73}, "in_HSE06": {"net_spin_moment_mu_B": 1, "atoms": [{"atom": "La2", "bonds_angstrom": {"O68": 2.238, "O47": 2.346, "O75": 2.368, "O79": 2.42, "O40": 3.057, "La18": 4.184}, "iao_charge": 0.84, "iao_charge_in_the_clean_stack": 1.05}, {"atom": "La18", "bonds_angstrom": {"O66": 2.327, "O181": 2.363, "O38": 2.42, "O56": 2.694, "O37": 3.141, "La2": 4.184}, "iao_charge": 0.82, "iao_charge_in_the_clean_stack": 1.14}, {"atom": "La29", "bonds_angstrom": {"O39": 2.322, "O40": 2.355, "O38": 2.402, "O67": 2.445, "O56": 2.545}, "iao_charge": 0.94, "iao_charge_in_the_clean_stack": 1.03}, {"atom": "La23", "bonds_angstrom": {"O86": 2.274, "O138": 2.319, "O38": 2.396, "O74": 2.461, "La36": 3.781}, "iao_charge": 0.89, "iao_charge_in_the_clean_stack": 1.11}, {"atom": "La3", "bonds_angstrom": {"O37": 2.301, "O49": 2.391, "O156": 2.438, "O56": 2.483, "O67": 2.615, "O166": 2.75, "O81": 2.875}, "iao_charge": 1.08, "iao_charge_in_the_clean_stack": 1.1}, {"atom": "O38", "bonds_angstrom": {"La23": 2.396, "La29": 2.402, "La18": 2.42, "La13": 2.652}, "bond_angles_degrees": [89.2, 94.7, 102.5, 106.7, 118.6, 144.2], "iao_charge": -0.71, "iao_charge_in_the_clean_stack": -0.69}, {"atom": "La6", "bonds_angstrom": {"O207": 2.391, "O44": 2.412, "O76": 2.43, "O57": 2.435, "O41": 2.475, "O83": 2.586}, "iao_charge": 1.11, "iao_charge_in_the_clean_stack": 1.12}, {"atom": "O46", "bonds_angstrom": {"La12": 2.186, "La36": 2.354, "La25": 2.368, "La33": 3.04}, "bond_angles_degrees": [88.9, 92.0, 96.5, 111.0, 111.5, 136.8], "iao_charge": -0.66, "iao_charge_in_the_clean_stack": -0.71}], "distances_across_the_defect_angstrom": {"La18–La29": 3.55, "La29–La23": 3.74, "La2–La29": 3.89, "La18–La23": 4.14, "La2–La18": 4.18, "La2–La23": 4.72}, "new_bonds_angstrom": {"La3–O81": 2.88, "La5–O207": 3.0, "La14–O207": 3.09, "La25–O44": 2.4, "La26–O47": 2.56, "La27–O41": 2.43, "La33–O46": 3.04, "La35–O80": 3.0}, "broken_bonds_angstrom": {"La3–O38": 3.5, "La6–O46": 3.83, "La7–O66": 3.54, "La10–O38": 3.37, "La13–O41": 4.1, "La14–O47": 4.03, "La18–O44": 3.65, "La23–O44": 3.58}, "largest_move_of_a_host_atom_angstrom": {"within 5 Å": 1.14, "beyond": 1.12}, "hirshfeld_spins": {"La23": 0.26, "La36": 0.22, "La34": 0.15, "La18": 0.08}, "hyperfine_couplings_MHz": [{"atom": "La23", "isotope": "La-139", "isotropic": 593.3, "principal_values": [560.6, 568.0, 651.2]}, {"atom": "La36", "isotope": "La-139", "isotropic": 329.3, "principal_values": [300.4, 305.7, 381.8]}, {"atom": "La2", "isotope": "La-139", "isotropic": -160.1, "principal_values": [-171.5, -158.3, -150.5]}, {"atom": "La34", "isotope": "La-139", "isotropic": 138.0, "principal_values": [124.4, 127.1, 162.6]}], "localised_orbitals": [{"eV": 3.24, "spin": "up", "filling": 1.0, "share_on_the_near_atoms": 0.83, "largest_shares": {"La23": 0.18, "La36": 0.12, "La2": 0.1, "La18": 0.09}}, {"eV": 3.51, "spin": "down", "filling": 1.0, "share_on_the_near_atoms": 0.86, "largest_shares": {"La18": 0.22, "La2": 0.21, "La29": 0.13, "La15": 0.08}}, {"eV": 3.61, "spin": "up", "filling": 1.0, "share_on_the_near_atoms": 0.81, "largest_shares": {"La18": 0.19, "La15": 0.11, "La23": 0.1, "La2": 0.09}}, {"eV": 4.8, "spin": "down", "filling": 0.0, "share_on_the_near_atoms": 0.66, "largest_shares": {"La23": 0.09, "La2": 0.09, "La18": 0.08, "La15": 0.07}}, {"eV": 4.95, "spin": "up", "filling": 0.0, "share_on_the_near_atoms": 0.5, "largest_shares": {"La2": 0.1, "La23": 0.1, "La18": 0.06, "O47": 0.04}}], "included_correction_for_periodic_images_eV": -0.02, "near_atoms_angstrom": {"O38": [-1.36, -1.84, 0.4], "La2": [1.66, 1.67, 0.39], "La18": [0.87, -2.37, -0.38], "La29": [-0.62, -0.75, 2.41], "La23": [-2.58, -0.1, -0.71], "O40": [-0.6, 1.6, 2.45], "O66": [1.28, -1.41, -2.46], "O74": [-2.21, 2.31, -0.32], "O79": [0.83, 2.92, -1.5], "O75": [2.53, 0.92, 2.47], "O56": [1.0, -2.71, 2.29], "O68": [3.44, 1.41, -0.93], "O39": [-2.88, -0.33, 2.71], "La36": [-0.63, -0.68, -3.9], "La15": [2.94, -1.39, 2.47], "La4": [-1.1, 3.86, 1.15], "O47": [1.45, 3.61, 1.7], "O44": [-1.81, -2.9, -2.81], "O86": [-4.63, 0.37, 0.14], "La13": [-2.22, -4.13, -0.62], "O138": [-3.97, -0.45, -2.53], "O181": [2.4, -4.01, -1.13], "O37": [-0.51, -4.9, 0.87], "O67": [-1.12, -1.97, 4.47], "La3": [-0.91, -4.13, 3.01], "O49": [-3.19, -3.45, 2.79], "O76": [-0.98, 5.35, -2.04], "O46": [-2.59, -1.25, -5.07], "O166": [-2.08, 4.4, 3.28], "O207": [-0.25, 4.09, -4.42], "La25": [-4.0, -2.61, -3.74], "La33": [-4.21, 1.17, -4.22], "O57": [1.37, -4.58, -4.02], "O81": [0.83, 4.84, 4.07], "La6": [-1.05, -4.67, -4.26], "O156": [-0.71, -4.61, 5.39], "O41": [-3.5, -4.99, -4.42], "La12": [-3.32, -1.12, -7.12], "O83": [-0.7, -4.28, -6.8]}}, "higher_forms_without_the_electronic_search": {"HSE06": [{"eV_higher": 0.14, "net_spin_moment_mu_B": 1, "new_bonds_angstrom": {"La3–O81": 2.9, "La5–O207": 3.11, "La26–O47": 2.55, "La27–O41": 2.56, "La35–O80": 2.96}, "broken_bonds_angstrom": {"La6–O46": 3.25, "La13–O41": 4.04, "La14–O47": 4.09, "La18–O37": 3.5, "La18–O56": 3.25, "La23–O44": 3.18}}], "r²SCAN": [{"eV_higher": 0.08, "net_spin_moment_mu_B": 1, "new_bonds_angstrom": {"La3–O81": 2.85, "La5–O207": 3.0, "La26–O47": 2.56, "La27–O41": 2.57, "La35–O80": 2.89}, "broken_bonds_angstrom": {"La13–O41": 4.02, "La14–O47": 4.04, "La18–O37": 3.46, "La18–O56": 3.25, "La23–O44": 3.18}}]}}, {"charge": "−2", "formation_energy_eV": {"HSE06": 14.71, "HISS": 16.11, "r²SCAN": 13.51}, "in_HSE06": {"net_spin_moment_mu_B": 0, "atoms": [{"atom": "La2", "bonds_angstrom": {"O68": 2.236, "O47": 2.385, "O75": 2.392, "O79": 2.416, "O40": 2.997, "La18": 4.038}, "iao_charge": 0.8, "iao_charge_in_the_clean_stack": 1.05}, {"atom": "La18", "bonds_angstrom": {"O66": 2.313, "O181": 2.386, "O38": 2.425, "O56": 2.865, "La2": 4.038}, "iao_charge": 0.75, "iao_charge_in_the_clean_stack": 1.14}, {"atom": "La29", "bonds_angstrom": {"O39": 2.335, "O40": 2.355, "O38": 2.395, "O67": 2.447, "O56": 2.559}, "iao_charge": 0.93, "iao_charge_in_the_clean_stack": 1.03}, {"atom": "La23", "bonds_angstrom": {"O138": 2.334, "O86": 2.338, "O38": 2.389, "O74": 2.521, "O204": 3.146, "La36": 3.782}, "iao_charge": 0.82, "iao_charge_in_the_clean_stack": 1.11}, {"atom": "La3", "bonds_angstrom": {"O37": 2.299, "O49": 2.409, "O56": 2.443, "O156": 2.445, "O67": 2.625, "O166": 2.77, "O81": 2.848}, "iao_charge": 1.07, "iao_charge_in_the_clean_stack": 1.1}, {"atom": "O38", "bonds_angstrom": {"La23": 2.389, "La29": 2.395, "La18": 2.425, "La13": 2.631}, "bond_angles_degrees": [90.5, 95.3, 102.7, 106.0, 115.7, 144.6], "iao_charge": -0.7, "iao_charge_in_the_clean_stack": -0.69}, {"atom": "La6", "bonds_angstrom": {"O207": 2.396, "O76": 2.4, "O44": 2.417, "O57": 2.419, "O41": 2.474, "O83": 2.622}, "iao_charge": 1.1, "iao_charge_in_the_clean_stack": 1.12}, {"atom": "O46", "bonds_angstrom": {"La12": 2.177, "La25": 2.368, "La36": 2.38, "La33": 3.035}, "bond_angles_degrees": [89.0, 92.2, 96.2, 110.5, 112.0, 136.7], "iao_charge": -0.66, "iao_charge_in_the_clean_stack": -0.71}], "distances_across_the_defect_angstrom": {"La18–La29": 3.56, "La29–La23": 3.74, "La2–La29": 3.8, "La2–La18": 4.04, "La18–La23": 4.08, "La2–La23": 4.63}, "new_bonds_angstrom": {"La3–O81": 2.85, "La5–O207": 2.93, "La14–O207": 3.12, "La23–O204": 3.15, "La25–O44": 2.4, "La26–O47": 2.5, "La27–O41": 2.42, "La33–O46": 3.04, "La35–O80": 2.92}, "broken_bonds_angstrom": {"La3–O38": 3.48, "La6–O46": 3.85, "La7–O66": 3.44, "La10–O38": 3.38, "La13–O41": 4.13, "La14–O47": 4.04, "La18–O44": 3.6, "La23–O44": 3.56}, "largest_move_of_a_host_atom_angstrom": {"within 5 Å": 1.11, "beyond": 1.16}, "hirshfeld_spins": {"La2": -0.1, "La23": 0.1, "La36": 0.08, "La34": 0.06}, "localised_orbitals": [{"eV": 3.55, "spin": "down", "filling": 1.0, "share_on_the_near_atoms": 0.85, "largest_shares": {"La18": 0.21, "La2": 0.19, "La29": 0.1, "La15": 0.09}}, {"eV": 3.68, "spin": "up", "filling": 1.0, "share_on_the_near_atoms": 0.82, "largest_shares": {"La18": 0.21, "La2": 0.14, "La15": 0.1, "La29": 0.09}}, {"eV": 3.95, "spin": "up", "filling": 1.0, "share_on_the_near_atoms": 0.78, "largest_shares": {"La23": 0.21, "La36": 0.14, "La34": 0.09, "La18": 0.08}}, {"eV": 4.14, "spin": "down", "filling": 1.0, "share_on_the_near_atoms": 0.81, "largest_shares": {"La23": 0.12, "La18": 0.12, "La2": 0.1, "La36": 0.09}}, {"eV": 5.14, "spin": "up", "filling": 0.0, "share_on_the_near_atoms": 0.41, "largest_shares": {"La23": 0.08, "La2": 0.07, "La15": 0.04, "La10": 0.03}}], "included_correction_for_periodic_images_eV": 0.06, "near_atoms_angstrom": {"La2": [1.58, 1.61, 0.39], "O38": [-1.33, -1.85, 0.41], "La18": [0.89, -2.28, -0.46], "La29": [-0.58, -0.76, 2.41], "La23": [-2.57, -0.13, -0.69], "O40": [-0.6, 1.59, 2.44], "O66": [1.42, -1.4, -2.53], "O74": [-2.23, 2.34, -0.3], "O79": [0.85, 3.01, -1.44], "O75": [2.5, 0.91, 2.48], "O68": [3.37, 1.36, -0.93], "O56": [1.02, -2.76, 2.36], "O39": [-2.86, -0.33, 2.7], "La36": [-0.6, -0.66, -3.88], "La15": [2.93, -1.42, 2.43], "La4": [-1.09, 3.86, 1.15], "O47": [1.45, 3.58, 1.72], "O44": [-1.77, -2.9, -2.79], "O86": [-4.68, 0.44, 0.13], "La13": [-2.18, -4.12, -0.6], "O138": [-3.97, -0.46, -2.53], "O181": [2.43, -3.98, -1.12], "O67": [-1.12, -1.96, 4.47], "O37": [-0.48, -4.92, 0.89], "O204": [-4.14, -2.85, -0.55], "La3": [-0.9, -4.13, 3.01], "O49": [-3.19, -3.43, 2.8], "O76": [-0.99, 5.34, -2.04], "O46": [-2.58, -1.26, -5.06], "O166": [-2.08, 4.38, 3.29], "O207": [-0.21, 4.07, -4.42], "La25": [-3.98, -2.62, -3.71], "La33": [-4.21, 1.16, -4.2], "O57": [1.35, -4.58, -4.02], "O81": [0.82, 4.86, 4.07], "La6": [-1.05, -4.69, -4.24], "O156": [-0.72, -4.61, 5.4], "O41": [-3.5, -5.0, -4.42], "La12": [-3.31, -1.13, -7.11], "O83": [-0.69, -4.28, -6.8]}}, "higher_forms_without_the_electronic_search": {"HSE06": [{"eV_higher": 0.08, "net_spin_moment_mu_B": 2, "new_bonds_angstrom": {"La3–O81": 2.92, "La5–O207": 2.93, "La14–O207": 3.1, "La25–O44": 2.4, "La26–O47": 2.54, "La27–O41": 2.42, "La33–O46": 3.0, "La35–O80": 2.94}, "broken_bonds_angstrom": {"La6–O46": 3.84, "La7–O66": 3.5, "La10–O38": 3.15, "La13–O41": 4.11, "La14–O47": 4.04, "La18–O44": 3.62, "La23–O44": 3.55}}], "r²SCAN": [{"eV_higher": 0.05, "net_spin_moment_mu_B": 0, "new_bonds_angstrom": {"La3–O81": 2.8, "La5–O207": 2.89, "La14–O207": 3.14, "La21–O56": 3.12, "La23–O204": 3.04, "La25–O44": 2.45, "La26–O47": 2.51, "La27–O41": 2.44, "La33–O46": 3.02, "La35–O80": 2.84}, "broken_bonds_angstrom": {"La3–O38": 3.44, "La6–O46": 3.85, "La10–O38": 3.43, "La13–O41": 4.12, "La14–O47": 4.0, "La18–O44": 3.59, "La23–O44": 3.51}}]}}], "to_add_to_HSE06's_formation_energies_eV": {"with O from amorphous La₂O₃ that is in equilibrium with the element La": -5.65}, "agreement_of_the_functionals": {"formation_energies_of_one_sign": "5 of 5"}, "run_times": ["r²SCAN relaxation in our DFT code (210 atoms): 86 s on 16 vCPUs (AMD EPYC).", "search of the defect's forms with the learned potential PET-MAD, 2 runs (209 atoms): 254 to 317 s each on 16 vCPUs (AMD EPYC).", "r²SCAN single point with a search for lower states in our DFT code (210 atoms): 409 s on 16 vCPUs (AMD EPYC).", "r²SCAN rough single points on the proposed forms in our DFT code (209 atoms): 140 s on 16 vCPUs (Intel Xeon).", "r²SCAN relaxation in our DFT code, 19 runs (209 to 210 atoms): 10 to 47 s each on one H100.", "relaxations with a learned potential, and not DFT, 6 runs (209 atoms): 8 to 24 s each on one shared H100.", "r²SCAN single point with a search for lower states in our DFT code, 5 runs (209 atoms): 17 to 62 s each on one H100.", "HSE06 relaxation in our DFT code, 2 runs (210 to 420 atoms): 26 to 34 s each on one H200.", "HSE06 single point with a search for lower states in our DFT code (210 atoms): 53 s on one H200.", "HSE06 relaxation in our DFT code, 20 runs (209 to 419 atoms): 14 to 269 s each on one H100.", "HSE06 single point with a search for lower states in our DFT code, 15 runs (209 atoms): 48 to 747 s each on one H100.", "HISS single point with a search for lower states in our DFT code, 5 runs (209 atoms): 73 to 252 s each on one H100.", "HISS single point with a search for lower states in our DFT code (210 atoms): 81 s on one H200.", "TASK single point with a search for lower states in our DFT code, 5 runs (209 atoms): 17 to 73 s each on one H100.", "TASK single point with a search for lower states in our DFT code (210 atoms): 364 s on 16 vCPUs (AMD EPYC)."]}